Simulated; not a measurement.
{"formula": "YRuGe2", "space_group": "P2_1/m", "property": "Mössbauer parameters", "of": {"nucleus": "99Ru"}, "method": {"name": "r²SCAN", "program": "dft", "known_error": "In our tests its isomer shifts missed 11 measured ones by 0.06 mm/s on average, of a range of 1.9."}, "notes": ["The parameters are for atoms at rest. Velocities are for the γ ray of 89.4 keV. The coupling is eQVzz, for the excited level's tabulated quadrupole moment Q of +231 mb (Stone, IAEA, INDC(NDS)-0833, 2021).", "The isomer shift is against Ru metal, from the density at the nucleus by a straight line that is fitted to the measured shifts of 11 sites. Four of those are complex ions, which we calculated in salts of our own choice. We haven't compared this nucleus's calculated couplings with measured ones."], "structure": {"cell": {"a": 4.431, "b": 4.32, "c": 8.279, "beta": 103.26}, "sites": [["Y", "2e", 0.1151, 0.25, 0.2082], ["Ru", "2e", 0.3855, 0.25, 0.6155], ["Ge", "2e", 0.4474, 0.25, 0.91], ["Ge", "2e", 0.8217, 0.25, 0.4981]], "relaxed_in": "r²SCAN", "starting_structure": "a calculated one from the Alexandria database"}, "values": {"sites": {"Ru": {"isomer_shift_mm_per_s": -0.36, "quadrupole_coupling_mm_per_s": -0.33, "Vzz_1e21_V_per_m2": -4.24, "asymmetry": 0.31, "Vzz_axis": "at 82° to its shortest bond (to Ge)"}}}, "ground_state": {"method": "r²SCAN", "program": "dft", "energy_above_hull_meV_per_atom": 55, "magnetic_order": "none"}, "notes_on_the_results": {"notes": ["By Löwdin's projections, Ru's d orbitals hold 7.56 electrons, and dxy + dx²−y² − (dxz + dyz)/2 − dz² is −0.08, with z along the axis of Vzz. These counts move charge from anions to cations, so they compare only between sites with like neighbours, and to about 0.03 electron. A positive imbalance makes Vzz more positive, but uneven p orbitals, which aren't counted, often outweigh it."]}, "run_times": {"this_property": ["r²SCAN single point with electric field gradients, 2 runs (8 atoms): 15 s (1,232 k-points) and 23 s (2,560 k-points) on 16 vCPUs (AMD EPYC).", "r²SCAN single point (8 atoms, 594 k-points): 9 s on 16 vCPUs (AMD EPYC).", "Together these used 13 vCPU-minutes."]}}